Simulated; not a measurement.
{"formula": "Ba6Sr2Ca", "space_group": "P2_1/m", "property": "Bader charges", "method": {"name": "r²SCAN, with Bader's analysis of the density", "program": "our DFT code", "known_error": "In our tests on over 100 crystals, our DFT code's and VASP's mean charges of an element differed by 0.01 e in the median, and by about 0.3 e at most, in perchlorates, where our DFT code's match a calculation with all the electrons."}, "notes": ["Sites are numbered by element in the order of the structure's list, and are given only where an element's atoms differ by 0.05 e or more.", "A Bader charge is not an oxidation state: in a salt it's usually smaller, and in an alloy it also counts how the atoms share the space.", "Our own script averages the atoms' charges, and gives any maximum of the density on a bond between two like atoms of a non-metal or metalloid to those atoms."], "caution": "Some of these results are doubtful; see the notes after them.", "values": {"mean_charges_e": null}, "structure": {"cell": {"a": 11.818, "b": 7.111, "c": 13.395, "beta": 100.81}, "sites": [["Ba", "2e", 0.0518, 0.25, 0.0948], ["Ba", "2e", 0.0516, 0.25, 0.4219], ["Ba", "2e", 0.3829, 0.25, 0.6476], ["Ba", "2e", 0.3845, 0.25, 0.9808], ["Ba", "2e", 0.7238, 0.25, 0.542], ["Ba", "2e", 0.7258, 0.25, 0.8667], ["Sr", "2e", 0.3944, 0.25, 0.3137], ["Sr", "2e", 0.7252, 0.25, 0.204], ["Ca", "2e", 0.0601, 0.25, 0.7602]], "relaxed_in": "r²SCAN", "starting_structure": "a calculated one from the Alexandria database"}, "ground_state": {"method": "r²SCAN", "program": "our DFT code", "energy_above_hull_meV_per_atom": 0, "magnetic_order": "ferromagnetic", "kind_of_order_is_decided_in_this_method": false}, "notes_on_the_results": {"notes": ["A run for this analysis departs from the ground state's: a moment differs by 0.27 μB. So one of the two isn't converged, or they are in different states. For that reason its figures, which follow, don't count as the crystal's values.", "Bader charges, in e, as each element's mean: Ba +0.31, Sr −0.33 and Ca −1.03.", "The density has maxima away from the nuclei, whose 0.17 electrons per formula unit belong to no atom.", "Where an element's atoms differ, their charges by site are: Ba1 +0.39, Ba2 +0.39, Ba3 +0.38, Ba4 +0.35, Ba5 +0.23, Ba6 +0.12, Sr1 −0.46 and Sr2 −0.21.", "The atoms' regions have mean volumes, in Å³, of: Ba 56.3, Sr 66.8 and Ca 77.6.", "The remaining notes are on the crystal's structure and ground state.", "The crystal's relaxation began in space group C2/m with 9 atoms in the primitive cell, and didn't keep that symmetry.", "The magnetic order is undecided, since a rougher run with opposed spins, which are slight within the atomic spheres, ended near or below parallel spins and wasn't followed up. DFT often gives a metal weak moments that the real one lacks, so this one's may not be real."]}, "run_times": {"this_property": ["Our DFT code, r²SCAN single point with Bader charges (36 atoms, 48 k-points, spin-polarised): 56 min on 32 vCPUs (Intel Xeon)."]}}